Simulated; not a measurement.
{"material": "Ga on AlGaAs₂(110)", "family": "semiconductors under one contact", "design": {"semiconductor": "AlGaAs2", "face": "(110)", "contact": "Ga"}, "name": "Ga on AlGaAs₂(110)", "semiconductor": "AlGaAs2", "semiconductor_face": "(110)", "contact": "Ga", "contact_structure": "α-gallium", "contact_space_group": "Cmce", "spin": "none, so any magnetic order is left out", "terminating_element": null, "segregated_element": null, "method": "Periodic cells of alternating semiconductor and contact, each with two interfaces and its own orientation of the contact, which takes the strain. The learned potential PET-MAD chose each cell's endings and arrangement. Our DFT code then relaxed all but the semiconductor's middle in r²SCAN (PAW, 480 eV). A barrier joins r²SCAN's Fermi level to the bulk's HSE06 band edges through the electrostatic potential in that middle, with spin–orbit coupling in the valence edge. It and the interface energy are means of the cell's two interfaces. The interface energy is against the bulk semiconductor and the strained contact, whose strain energy is the learned potential's, at the chemical potentials given, which are in the middle of any range that is left free, and against the pure element for any added atoms. That with no reservoir has each cell at the potentials that favour it least, of those that the two crystals allow with the difference between the two mixed elements held as given. A relaxation has settled once its forces are under 0.12 eV/Å and the next step promises under 0.03 eV, or once they are under 0.35 eV/Å and two steps have gained under 0.03 eV.", "check_against_measurements": {"summary": "The calculated electron barriers were compared with 84 published values, for cleanly laid metals and a few silicides on 16 semiconductors, and their difference between two semiconductors under one contact was 0.42 eV off (root mean square), or 0.38 eV without two partly finished cases. Diamond, SiC, GaN and ZnO were then set aside, as their barriers had been 0.6 to 1.2 eV off in separate checks of changing the contact, and on the other eleven it was 0.30 eV off, against 0.58 eV for predicting none, with barriers that were 0.16 eV too low on average, and nearly 0.4 eV on ZnS, ZnTe and CdTe. The difference between two contacts on one III–V crystal was worse than predicting none, and so was that between two nitrides or other such compounds on Si or Ge. On Ge, counting a later comparison, six of the seven contacts that were calculated under 0.35 eV measure 0.49 to 0.60. The ordered alloys, InAs, GaSb, AlSb, AlP, BP, BAs, BeTe, CdSe, the polar faces of CdS, compound contacts on any of these but Si and Ge, hole barriers, interface energies and the effect of changing the face are unchecked.", "properties": {"electron barrier": {"bar": "missed, with an error in a change of 0.42 eV, against a bar of 0.40 and 1.50 for predicting no change, once two partly finished cases are counted", "least_change_taken_as_resolved": "0.45 eV"}}, "failed": {"a barrier's change between two contacts on one III–V crystal": "an error in a change of 0.22 eV, against a bar of 0.40 and 0.17 for predicting no change", "a barrier's change between two nitrides or other such compounds on Si or Ge": "an error in a change of 0.36 eV, against a bar of 0.40 and 0.26 for predicting no change"}}, "notes": ["arsenic's chemical potential is against its layers as r²SCAN relaxed them, which lie much further apart than in grey arsenic", "every interface is clean and at 0 K; the search lets the outer 3 to 4 Å of each crystal mix, which for a reactive metal can take up most or all of the contact, as that may be only 11 Å thick", "the search is short and can miss the lowest arrangement, and the barriers have no image lowering or band bending", "the k-mesh is shifted to leave out the zone's centre, so states at a band's very edge aren't sampled; a negative barrier means that the Fermi level lies in the band, and its size is rough", "VASP supplied the band edges' small steps from the k-mesh to the true extrema, and the spin–orbit shift", "the two mixed elements' chemical potentials differ as the energies of formation of AlAs and GaAs do, or as nearly as the contact allows", "AlGaAs₂ is an ordered crystal, which stands for the alloy with equal parts", "a parent compound's calculated gap is 0.2 to 0.4 eV too narrow, so this crystal's is probably narrower than the real alloy's"], "caution": "Some of these results are doubtful; see the notes after them.", "electron_barrier_eV": 1.15, "hole_barrier_eV": 0.59, "hse06_band_gap_eV": 1.74, "interface_energy_J_per_m2": 0.68, "interface_energy_with_no_reservoir_J_per_m2": 0.68, "values_are": "means over the cells", "cells_without_a_result": 0, "barrier_standard_error_eV": 0.07, "barrier_standard_error_is": "from the 0.14 eV by which such a contact's cells usually scatter", "chemical_potentials_against_the_elements_eV": {"Al": -0.35, "Ga": 0.0, "As": -0.9}, "cells": [{"contact_face": "(010)", "contact_strains_percent": [-0.5, -5.7], "area_angstrom2": 113.8, "formula": "Al35As75Ga129", "electron_barrier_eV": 1.23, "hole_barrier_eV": 0.51, "interface_energy_J_per_m2": 0.67, "k_mesh": [4, 2, 1], "largest_force_eV_per_angstrom": 0.056, "relaxation_settled": true, "thickest_mixed_layer_angstrom": 0.0, "contact_atoms": 89, "contact_atoms_over_3.6_angstrom_from_the_semiconductors": 69, "structure_from_the_learned_potential": {"lattice_angstrom": [[-8.029, 5.667, 0.0], [-4.015, -11.333, 0.0], [0.169, -2.498, 45.621]], "species": ["Ga", "Ga", "Ga", "Ga", "Ga", "Ga", "Ga", "Ga", "Ga", "Ga", "Ga", "Ga", "Ga", "Ga", "Ga", "Ga", "Ga", "Ga", "Ga", "Ga", "Ga", "As", "As", "Ga", "As", "As", "Ga", "Ga", "Ga", "As", "Ga", "Al", "Al", "Al", "Al", "As", "Al", "As", "As", "As", "As", "As", "As", "As", "As", "As", "Ga", "Ga", "Ga", "Ga", "Ga", "Al", "Al", "Al", "Al", "Al", "As", "As", "As", "As", "As", "Ga", "As", "Ga", "As", "Ga", "As", "Ga", "As", "Ga", "As", "Al", "Al", "Al", "Al", "Al", "As", "As", "As", "As", "As", "Ga", "As", "Ga", "As", "Ga", "As", "Ga", "As", "Ga", "As", "Al", "Al", "Al", "Al", "Al", "As", "As", "As", "As", "As", "Ga", "As", "Ga", "As", "Ga", "As", "Ga", "As", "Ga", "As", "Al", "Al", "Al", "Al", "Al", "As", "As", "As", "As", "As", "Ga", "As", "Ga", "As", "Ga", "As", "Ga", "As", "Ga", "As", "As", "As", "As", "As", "As", "Al", "Al", "Al", "Al", "Al", "Ga", "Ga", "Ga", "Ga", "Ga", "As", "As", "As", "As", "As", "As", "Al", "As", "As", "As", "As", "Al", "Al", "Al", "Al", "Ga", "As", "Ga", "Ga", "Ga", "As", "Ga", "As", "As", "As", "Ga", "Ga", "Ga", "Ga", "Ga", "Ga", "Ga", "Ga", "Ga", "Ga", "Ga", "Ga", "Ga", "Ga", "Ga", "Ga", "Ga", "Ga", "Ga", "Ga", "Ga", "Ga", "Ga", "Ga", "Ga", "Ga", "Ga", "Ga", "Ga", "Ga", "Ga", "Ga", "Ga", "Ga", "Ga", "Ga", "Ga", "Ga", "Ga", "Ga", "Ga", "Ga", "Ga", "Ga", "Ga", "Ga", "Ga", "Ga", "Ga", "Ga", "Ga", "Ga", "Ga", "Ga", "Ga", "Ga", "Ga", "Ga", "Ga", "Ga", "Ga", "Ga", "Ga", "Ga", "Ga", "Ga", "Ga", "Ga"], "cartesian_positions_angstrom": [[-5.798, -5.389, -17.742], [-3.843, 2.747, -17.871], [-4.218, -3.355, -17.721], [-6.352, -1.332, -18.026], [-8.519, -4.796, -17.724], [-3.824, -9.213, -17.599], [-8.02, 1.06, -17.772], [-2.504, -5.832, -17.664], [-5.957, 4.449, -17.645], [-4.382, 0.31, -17.872], [-1.661, 0.013, -17.633], [-1.836, -3.262, -16.355], [-9.786, -3.118, -16.246], [-6.095, 2.102, -16.488], [-6.72, -3.29, -16.347], [-4.351, -6.912, -16.215], [-5.944, -8.951, -16.176], [-8.304, -1.091, -16.188], [-8.022, 4.328, -16.164], [-3.626, -1.366, -16.157], [-7.479, -6.751, -16.152], [-10.029, -4.271, -14.066], [-2.021, -4.252, -14.074], [-4.054, -5.661, -14.108], [-5.95, 1.376, -14.12], [-6.055, -4.148, -14.086], [-7.988, 5.572, -14.038], [-8.016, 0.019, -14.026], [-3.979, -0.122, -14.049], [-1.984, 1.327, -13.994], [-7.995, -5.664, -13.987], [-10.049, -2.821, -12.075], [-2.005, -2.842, -12.059], [-5.995, 2.817, -12.095], [-6.007, -8.502, -12.046], [-4.028, -7.065, -12.072], [-6.041, -2.791, -12.047], [-8.046, -1.404, -12.037], [-8.008, 4.208, -12.017], [-8.015, -7.104, -12.025], [-4.008, -1.439, -12.003], [-10.037, -4.235, -10.056], [-2.007, -4.246, -10.045], [-6.012, 1.418, -10.065], [-6.024, -4.244, -10.06], [-1.99, 1.415, -10.04], [-4.016, -5.669, -10.042], [-8.03, 0.003, -10.024], [-8.014, 5.654, -10.022], [-8.033, -5.664, -10.026], [-4.004, 0.003, -10.017], [-6.018, 2.825, -8.041], [-10.038, -2.836, -8.034], [-2.009, -2.838, -8.033], [-6.022, -2.842, -8.038], [-6.018, -8.503, -8.032], [-4.015, -7.089, -8.032], [-8.027, -1.427, -8.025], [-8.028, -7.094, -8.026], [-8.026, 4.234, -8.02], [-4.015, -1.428, -8.022], [-8.029, -5.667, -6.022], [-6.022, 1.422, -6.022], [-8.029, 0.0, -6.022], [-10.037, -4.245, -6.022], [-4.015, -5.667, -6.022], [-6.022, -9.911, -6.022], [-4.015, 0.0, -6.022], [-6.022, -4.245, -6.022], [0.0, 0.0, -6.022], [-2.007, -4.245, -6.022], [-6.022, 2.833, -4.015], [-10.037, -2.833, -4.015], [-6.022, -8.5, -4.015], [-6.022, -2.833, -4.015], [-2.007, -2.833, -4.015], [-8.029, -7.089, -4.015], [-8.029, -1.422, -4.015], [-4.015, -7.089, -4.015], [-4.015, -1.422, -4.015], [-8.029, 4.245, -4.015], [-8.029, -5.667, -2.007], [-6.022, 1.422, -2.007], [-8.029, 0.0, -2.007], [-10.037, -4.245, -2.007], [-4.015, -5.667, -2.007], [-6.022, -9.911, -2.007], [-4.015, 0.0, -2.007], [-6.022, -4.245, -2.007], [0.0, 0.0, -2.007], [-2.007, -4.245, -2.007], [-6.022, 2.833, 0.0], [-10.037, -2.833, 0.0], [-6.022, -8.5, 0.0], [-6.022, -2.833, 0.0], [-2.007, -2.833, 0.0], [-8.029, -7.089, 0.0], [-8.029, -1.422, 0.0], [-4.015, -7.089, 0.0], [-4.015, -1.422, 0.0], [-8.029, 4.245, 0.0], [-8.029, -5.667, 2.007], [-6.022, 1.422, 2.007], [-8.029, 0.0, 2.007], [-10.037, -4.245, 2.007], [-4.015, -5.667, 2.007], [-6.022, -9.911, 2.007], [-4.015, 0.0, 2.007], [-6.022, -4.245, 2.007], [0.0, 0.0, 2.007], [-2.007, -4.245, 2.007], [-6.022, 2.833, 4.015], [-10.037, -2.833, 4.015], [-6.022, -8.5, 4.015], [-6.022, -2.833, 4.015], [-2.007, -2.833, 4.015], [-8.029, -7.089, 4.015], [-8.029, -1.422, 4.015], [-4.015, -7.089, 4.015], [-4.015, -1.422, 4.015], [-8.029, 4.245, 4.015], [-8.029, -5.667, 6.022], [-6.022, 1.422, 6.022], [-8.029, 0.0, 6.022], [-10.037, -4.245, 6.022], [-4.015, -5.667, 6.022], [-6.022, -9.911, 6.022], [-4.015, 0.0, 6.022], [-6.022, -4.245, 6.022], [0.0, 0.0, 6.022], [-2.007, -4.245, 6.022], [-4.018, -1.423, 8.025], [-8.031, -1.431, 8.024], [-8.033, -7.097, 8.02], [-4.017, -7.094, 8.033], [-8.036, 4.246, 8.034], [-2.013, -2.837, 8.031], [-6.031, 2.835, 8.03], [-6.023, -2.84, 8.035], [-6.022, -8.505, 8.037], [-10.039, -2.839, 8.037], [-4.023, 0.024, 10.013], [-8.035, -0.007, 10.027], [-8.033, -5.677, 10.024], [-8.023, 5.674, 10.042], [-4.024, -5.682, 10.051], [-2.017, -4.254, 10.036], [-6.029, -4.252, 10.05], [-6.036, 1.431, 10.046], [-2.001, 1.426, 10.059], [-10.031, -4.237, 10.061], [-4.04, -1.412, 11.997], [-2.026, -2.794, 12.005], [-8.023, -7.117, 12.018], [-8.038, 4.242, 12.045], [-8.034, -1.408, 12.051], [-4.024, -7.094, 12.082], [-6.028, -2.822, 12.048], [-6.034, 2.833, 12.066], [-6.025, -8.52, 12.092], [-10.039, -2.831, 12.085], [-4.07, -0.062, 14.027], [-2.036, -4.162, 14.016], [-8.093, 0.032, 14.048], [-7.975, -5.695, 13.991], [-3.964, -5.694, 14.104], [-5.984, -4.225, 14.069], [-8.035, 5.571, 14.113], [-10.032, -4.345, 14.039], [-2.038, 1.348, 14.098], [-6.043, 1.444, 14.106], [-8.578, -1.339, 16.05], [-4.13, -1.353, 16.178], [-3.456, -6.855, 16.248], [-2.001, -3.043, 16.227], [-7.803, -6.861, 16.122], [-6.194, -3.121, 16.289], [-8.119, 4.382, 16.313], [-5.711, 2.674, 16.285], [-6.516, -9.092, 16.36], [-9.926, -3.526, 16.349], [-7.73, -4.606, 17.595], [-6.602, -0.752, 17.605], [-7.818, 1.927, 17.678], [-10.006, 0.36, 17.682], [-5.684, -6.76, 17.633], [-9.923, -6.18, 17.591], [-4.481, 0.812, 17.661], [-4.115, -9.047, 17.682], [-1.858, 0.088, 17.763], [-4.045, -3.472, 17.869], [-9.298, -7.034, 19.972], [-7.137, -1.395, 19.962], [-3.146, 0.475, 20.028], [-11.287, -3.413, 20.07], [-5.042, -5.081, 19.731], [-9.0, 2.529, 19.911], [-5.63, 1.74, 19.82], [-7.601, -4.026, 20.001], [-3.5, -2.11, 19.959], [-7.893, 5.323, 19.522], [-5.587, -7.731, 19.997], [-9.588, -0.116, 20.08], [-3.626, 2.656, 21.476], [-5.563, -3.05, 21.462], [-1.611, -1.158, 21.652], [-9.706, -5.01, 21.545], [-3.641, -6.738, 21.487], [-7.567, 0.884, 21.502], [-7.111, -6.078, 21.515], [-5.203, -0.408, 21.504], [-5.171, -9.916, 21.6], [-9.21, -2.367, 21.389], [-3.068, -4.143, 21.616], [-7.164, 3.557, 21.661], [-4.206, 2.482, 23.94], [-6.272, -3.255, 23.828], [-2.187, -1.389, 24.049], [-10.198, -5.134, 23.999], [-4.045, -6.984, 23.955], [-8.208, 0.524, 23.922], [-4.668, -0.112, 23.912], [-6.606, -5.864, 23.948], [-2.591, -4.031, 24.041], [-6.688, 3.595, 24.122], [-4.619, -9.585, 24.033], [-8.681, -2.101, 23.829], [-2.693, 0.775, 25.513], [-4.615, -4.917, 25.52], [-8.725, 2.605, 25.643], [-8.6, -6.678, 25.502], [-10.492, -2.977, 25.449], [-6.839, -1.138, 25.508], [-6.18, -7.969, 25.47], [-4.333, -2.311, 25.279], [-8.231, 5.291, 25.598], [-8.014, -4.136, 25.681], [-10.074, -0.378, 25.896], [-6.226, 1.426, 25.568]]}, "structure_relaxed_in_r2scan": {"lattice_angstrom": [[-8.029, 5.667, 0.0], [-4.015, -11.333, 0.0], [0.115, -2.599, 45.737]], "species": ["Ga", "Ga", "Ga", "Ga", "Ga", "Ga", "Ga", "Ga", "Ga", "Ga", "Ga", "Ga", "Ga", "Ga", "Ga", "Ga", "Ga", "Ga", "Ga", "Ga", "Ga", "As", "As", "Ga", "As", "As", "Ga", "Ga", "Ga", "As", "Ga", "Al", "Al", "Al", "Al", "As", "Al", "As", "As", "As", "As", "As", "As", "As", "As", "As", "Ga", "Ga", "Ga", "Ga", "Ga", "Al", "Al", "Al", "Al", "Al", "As", "As", "As", "As", "As", "Ga", "As", "Ga", "As", "Ga", "As", "Ga", "As", "Ga", "As", "Al", "Al", "Al", "Al", "Al", "As", "As", "As", "As", "As", "Ga", "As", "Ga", "As", "Ga", "As", "Ga", "As", "Ga", "As", "Al", "Al", "Al", "Al", "Al", "As", "As", "As", "As", "As", "Ga", "As", "Ga", "As", "Ga", "As", "Ga", "As", "Ga", "As", "Al", "Al", "Al", "Al", "Al", "As", "As", "As", "As", "As", "Ga", "As", "Ga", "As", "Ga", "As", "Ga", "As", "Ga", "As", "As", "As", "As", "As", "As", "Al", "Al", "Al", "Al", "Al", "Ga", "Ga", "Ga", "Ga", "Ga", "As", "As", "As", "As", "As", "As", "Al", "As", "As", "As", "As", "Al", "Al", "Al", "Al", "Ga", "As", "Ga", "Ga", "Ga", "As", "Ga", "As", "As", "As", "Ga", "Ga", "Ga", "Ga", "Ga", "Ga", "Ga", "Ga", "Ga", "Ga", "Ga", "Ga", "Ga", "Ga", "Ga", "Ga", "Ga", "Ga", "Ga", "Ga", "Ga", "Ga", "Ga", "Ga", "Ga", "Ga", "Ga", "Ga", "Ga", "Ga", "Ga", "Ga", "Ga", "Ga", "Ga", "Ga", "Ga", "Ga", "Ga", "Ga", "Ga", "Ga", "Ga", "Ga", "Ga", "Ga", "Ga", "Ga", "Ga", "Ga", "Ga", "Ga", "Ga", "Ga", "Ga", "Ga", "Ga", "Ga", "Ga", "Ga", "Ga", "Ga", "Ga", "Ga", "Ga", "Ga", "Ga", "Ga"], "cartesian_positions_angstrom": [[-5.75, -5.454, -17.749], [-3.857, 2.854, -17.913], [-4.181, -3.4, -17.704], [-6.162, -1.278, -17.817], [-8.509, -4.701, -17.723], [-3.956, -9.26, -17.618], [-8.04, 1.023, -17.678], [-2.509, -5.812, -17.699], [-5.958, 4.457, -17.66], [-4.238, 0.393, -17.883], [-1.66, -0.107, -17.655], [-1.839, -3.216, -16.344], [-9.933, -3.099, -16.259], [-6.034, 2.047, -16.511], [-6.539, -3.347, -16.296], [-4.28, -6.934, -16.244], [-6.025, -8.901, -16.159], [-8.285, -1.209, -16.23], [-7.985, 4.317, -16.188], [-3.719, -1.366, -16.144], [-7.598, -6.679, -16.162], [-10.058, -4.24, -14.057], [-2.028, -4.266, -14.078], [-4.047, -5.72, -14.106], [-5.966, 1.39, -14.113], [-6.03, -4.184, -14.03], [-8.002, 5.563, -14.054], [-8.016, -0.007, -14.062], [-4.008, -0.116, -14.03], [-2.005, 1.328, -13.992], [-8.021, -5.635, -13.976], [-10.049, -2.814, -12.057], [-2.007, -2.844, -12.063], [-6.008, 2.83, -12.089], [-6.014, -8.496, -12.047], [-4.026, -7.069, -12.044], [-6.041, -2.786, -12.024], [-8.045, -1.397, -12.036], [-8.02, 4.218, -12.014], [-8.026, -7.095, -12.025], [-4.011, -1.438, -11.988], [-10.041, -4.241, -10.049], [-2.012, -4.248, -10.044], [-6.018, 1.419, -10.066], [-6.031, -4.247, -10.046], [-1.999, 1.417, -10.04], [-4.02, -5.663, -10.034], [-8.033, 0.009, -10.026], [-8.022, 5.658, -10.024], [-8.037, -5.664, -10.024], [-4.009, 0.008, -10.014], [-6.021, 2.828, -8.042], [-10.037, -2.834, -8.034], [-2.008, -2.834, -8.033], [-6.024, -2.835, -8.033], [-6.018, -8.5, -8.032], [-4.014, -7.085, -8.028], [-8.029, -1.42, -8.027], [-8.03, -7.091, -8.025], [-8.027, 4.241, -8.02], [-4.015, -1.422, -8.02], [-8.029, -5.667, -6.022], [-6.022, 1.422, -6.022], [-8.029, 0.0, -6.022], [-10.037, -4.245, -6.022], [-4.015, -5.667, -6.022], [-6.022, -9.911, -6.022], [-4.015, 0.0, -6.022], [-6.022, -4.245, -6.022], [0.0, 0.0, -6.022], [-2.007, -4.245, -6.022], [-6.022, 2.833, -4.015], [-10.037, -2.833, -4.015], [-6.022, -8.5, -4.015], [-6.022, -2.833, -4.015], [-2.007, -2.833, -4.015], [-8.029, -7.089, -4.015], [-8.029, -1.422, -4.015], [-4.015, -7.089, -4.015], [-4.015, -1.422, -4.015], [-8.029, 4.245, -4.015], [-8.029, -5.667, -2.007], [-6.022, 1.422, -2.007], [-8.029, 0.0, -2.007], [-10.037, -4.245, -2.007], [-4.015, -5.667, -2.007], [-6.022, -9.911, -2.007], [-4.015, 0.0, -2.007], [-6.022, -4.245, -2.007], [0.0, 0.0, -2.007], [-2.007, -4.245, -2.007], [-6.022, 2.833, 0.0], [-10.037, -2.833, 0.0], [-6.022, -8.5, 0.0], [-6.022, -2.833, 0.0], [-2.007, -2.833, 0.0], [-8.029, -7.089, 0.0], [-8.029, -1.422, 0.0], [-4.015, -7.089, 0.0], [-4.015, -1.422, 0.0], [-8.029, 4.245, 0.0], [-8.029, -5.667, 2.007], [-6.022, 1.422, 2.007], [-8.029, 0.0, 2.007], [-10.037, -4.245, 2.007], [-4.015, -5.667, 2.007], [-6.022, -9.911, 2.007], [-4.015, 0.0, 2.007], [-6.022, -4.245, 2.007], [0.0, 0.0, 2.007], [-2.007, -4.245, 2.007], [-6.022, 2.833, 4.015], [-10.037, -2.833, 4.015], [-6.022, -8.5, 4.015], [-6.022, -2.833, 4.015], [-2.007, -2.833, 4.015], [-8.029, -7.089, 4.015], [-8.029, -1.422, 4.015], [-4.015, -7.089, 4.015], [-4.015, -1.422, 4.015], [-8.029, 4.245, 4.015], [-8.029, -5.667, 6.022], [-6.022, 1.422, 6.022], [-8.029, 0.0, 6.022], [-10.037, -4.245, 6.022], [-4.015, -5.667, 6.022], [-6.022, -9.911, 6.022], [-4.015, 0.0, 6.022], [-6.022, -4.245, 6.022], [0.0, 0.0, 6.022], [-2.007, -4.245, 6.022], [-4.019, -1.413, 8.021], [-8.031, -1.42, 8.021], [-8.034, -7.085, 8.019], [-4.016, -7.082, 8.028], [-8.035, 4.257, 8.029], [-2.012, -2.826, 8.022], [-6.032, 2.845, 8.022], [-6.024, -2.83, 8.029], [-6.022, -8.491, 8.028], [-10.039, -2.83, 8.032], [-4.023, 0.044, 9.997], [-8.04, 0.009, 10.017], [-8.039, -5.659, 10.016], [-8.027, 5.691, 10.029], [-4.028, -5.665, 10.038], [-2.022, -4.246, 10.022], [-6.034, -4.243, 10.039], [-6.04, 1.439, 10.03], [-2.005, 1.438, 10.042], [-10.037, -4.226, 10.054], [-4.038, -1.382, 11.975], [-2.031, -2.773, 11.98], [-8.027, -7.088, 12.006], [-8.045, 4.26, 12.021], [-8.04, -1.389, 12.034], [-4.028, -7.073, 12.056], [-6.024, -2.786, 12.02], [-6.038, 2.857, 12.039], [-6.03, -8.487, 12.06], [-10.045, -2.812, 12.078], [-4.062, -0.036, 14.011], [-2.054, -4.153, 13.979], [-8.112, 0.036, 14.045], [-7.961, -5.656, 13.982], [-3.989, -5.687, 14.088], [-5.983, -4.171, 14.036], [-8.049, 5.583, 14.091], [-10.043, -4.333, 14.022], [-2.038, 1.382, 14.044], [-6.053, 1.456, 14.062], [-8.589, -1.367, 16.045], [-4.074, -1.293, 16.172], [-3.49, -6.773, 16.267], [-1.996, -3.02, 16.168], [-7.788, -6.868, 16.103], [-6.156, -3.093, 16.265], [-8.099, 4.416, 16.314], [-5.725, 2.67, 16.221], [-6.483, -9.087, 16.317], [-9.93, -3.528, 16.336], [-7.683, -4.599, 17.562], [-6.53, -0.743, 17.56], [-7.845, 1.89, 17.54], [-10.057, 0.392, 17.691], [-5.729, -6.813, 17.676], [-9.877, -6.181, 17.517], [-4.516, 0.906, 17.654], [-4.128, -9.005, 17.639], [-2.026, 0.045, 17.687], [-4.017, -3.412, 17.847], [-9.326, -7.03, 19.959], [-7.157, -1.412, 19.928], [-3.111, 0.473, 20.083], [-11.408, -3.638, 20.051], [-5.046, -5.118, 19.714], [-8.764, 2.608, 19.891], [-5.545, 1.749, 19.913], [-7.637, -4.087, 19.997], [-3.455, -2.138, 19.974], [-7.958, 5.128, 19.197], [-5.619, -7.785, 20.069], [-9.547, -0.032, 20.07], [-3.605, 2.655, 21.611], [-5.554, -3.111, 21.435], [-1.611, -1.242, 21.758], [-9.782, -5.089, 21.614], [-3.605, -6.743, 21.444], [-7.511, 0.868, 21.537], [-7.141, -6.059, 21.608], [-5.179, -0.484, 21.519], [-5.189, -9.972, 21.75], [-9.319, -2.421, 21.228], [-3.049, -4.135, 21.638], [-7.114, 3.618, 21.796], [-4.206, 2.415, 24.053], [-6.308, -3.263, 23.801], [-2.244, -1.418, 24.165], [-10.116, -5.136, 24.098], [-3.944, -6.99, 23.94], [-8.247, 0.463, 23.9], [-4.668, -0.19, 23.947], [-6.532, -5.878, 24.029], [-2.659, -4.059, 24.07], [-6.65, 3.542, 24.254], [-4.536, -9.596, 24.136], [-8.709, -2.161, 23.655], [-2.67, 0.744, 25.634], [-4.629, -4.964, 25.665], [-8.758, 2.512, 25.701], [-8.524, -6.682, 25.606], [-10.391, -2.939, 25.496], [-7.04, -1.21, 25.632], [-6.123, -7.995, 25.547], [-4.422, -2.357, 25.38], [-8.212, 5.244, 25.662], [-7.878, -4.096, 25.872], [-10.07, -0.333, 26.084], [-6.246, 1.32, 25.654]]}}, {"contact_face": "(001)", "contact_strains_percent": [5.7, 1.5], "area_angstrom2": 91.0, "formula": "Al28As60Ga100", "electron_barrier_eV": 1.13, "hole_barrier_eV": 0.61, "interface_energy_J_per_m2": 0.68, "k_mesh": [4, 2, 1], "largest_force_eV_per_angstrom": 0.079, "relaxation_settled": true, "thickest_mixed_layer_angstrom": 0.0, "contact_atoms": 69, "contact_atoms_over_3.6_angstrom_from_the_semiconductors": 53, "structure_from_the_learned_potential": {"lattice_angstrom": [[-8.029, 0.0, 0.0], [-4.015, -11.333, 0.0], [-1.044, -0.868, 45.022]], "species": ["Ga", "Ga", "Ga", "Ga", "Ga", "Ga", "Ga", "Ga", "Ga", "Ga", "Ga", "Ga", "Ga", "Ga", "Ga", "Ga", "Ga", "Ga", "Ga", "As", "Ga", "As", "Ga", "Ga", "As", "As", "Ga", "Al", "Al", "As", "Al", "As", "Al", "As", "As", "As", "As", "As", "As", "Ga", "Ga", "Ga", "Ga", "Al", "Al", "Al", "Al", "As", "As", "As", "As", "Ga", "As", "Ga", "As", "Ga", "As", "Ga", "As", "Al", "Al", "Al", "Al", "As", "As", "As", "As", "Ga", "As", "Ga", "As", "Ga", "As", "Ga", "As", "Al", "Al", "Al", "Al", "As", "As", "As", "As", "Ga", "As", "Ga", "As", "Ga", "As", "Ga", "As", "Al", "Al", "Al", "Al", "As", "As", "As", "As", "Ga", "As", "Ga", "As", "Ga", "As", "Ga", "As", "As", "As", "As", "As", "Al", "Al", "Al", "Al", "Ga", "Ga", "Ga", "Ga", "As", "As", "As", "As", "As", "As", "Al", "As", "As", "Al", "Al", "Al", "Ga", "As", "Ga", "Ga", "As", "Ga", "As", "As", "Ga", "Ga", "Ga", "Ga", "Ga", "Ga", "Ga", "Ga", "Ga", "Ga", "Ga", "Ga", "Ga", "Ga", "Ga", "Ga", "Ga", "Ga", "Ga", "Ga", "Ga", "Ga", "Ga", "Ga", "Ga", "Ga", "Ga", "Ga", "Ga", "Ga", "Ga", "Ga", "Ga", "Ga", "Ga", "Ga", "Ga", "Ga", "Ga", "Ga", "Ga", "Ga", "Ga", "Ga", "Ga", "Ga", "Ga", "Ga", "Ga"], "cartesian_positions_angstrom": [[-9.219, -7.622, -21.296], [-1.704, -3.072, -21.123], [-6.803, -5.44, -17.973], [-4.353, -6.266, -18.666], [-4.038, -8.784, -17.721], [-4.258, -3.635, -17.966], [-9.91, -5.07, -17.832], [-10.053, -10.776, -17.726], [-1.789, -0.755, -17.062], [-8.233, -2.958, -17.75], [-7.986, -9.022, -17.562], [-5.931, -9.659, -16.475], [-3.355, -6.654, -16.29], [-7.308, -1.037, -16.136], [-4.408, -1.277, -16.254], [-6.123, -3.311, -16.278], [-2.33, -3.086, -16.151], [-10.007, -8.755, -16.057], [-8.449, -6.702, -16.345], [-6.052, -4.334, -14.071], [-4.005, -5.69, -14.101], [-5.968, -10.015, -14.062], [-8.085, -5.71, -14.119], [-4.011, -0.048, -14.064], [-2.032, -4.2, -13.994], [-9.98, -9.894, -13.92], [-7.937, -0.034, -13.966], [-6.025, -8.494, -12.106], [-6.014, -2.875, -12.07], [-4.02, -7.084, -12.079], [-10.024, -8.443, -11.978], [-8.023, -7.066, -12.066], [-2.011, -2.794, -12.006], [-4.035, -1.438, -12.042], [-7.998, -1.454, -11.996], [-6.022, -9.906, -10.078], [-2.003, -4.257, -10.04], [-6.009, -4.25, -10.043], [-10.036, -9.904, -10.016], [-4.015, -5.677, -10.045], [-4.02, 0.006, -10.036], [-8.025, 0.006, -10.015], [-8.014, -5.665, -10.037], [-6.022, -8.51, -8.043], [-2.009, -2.84, -8.03], [-6.018, -2.832, -8.031], [-10.035, -8.494, -8.016], [-4.017, -7.095, -8.035], [-4.011, -1.423, -8.033], [-8.031, -1.428, -8.023], [-8.025, -7.092, -8.033], [-8.029, -5.667, -6.022], [-10.037, -9.911, -6.022], [-4.015, -5.667, -6.022], [-6.022, -9.911, -6.022], [-4.015, 0.0, -6.022], [-6.022, -4.245, -6.022], [0.0, 0.0, -6.022], [-2.007, -4.245, -6.022], [-10.037, -8.5, -4.015], [-6.022, -8.5, -4.015], [-6.022, -2.833, -4.015], [-2.007, -2.833, -4.015], [-8.029, -7.089, -4.015], [-4.015, -7.089, -4.015], [-4.015, -1.422, -4.015], [-8.029, -1.422, -4.015], [-8.029, -5.667, -2.007], [-10.037, -9.911, -2.007], [-4.015, -5.667, -2.007], [-6.022, -9.911, -2.007], [-4.015, 0.0, -2.007], [-6.022, -4.245, -2.007], [0.0, 0.0, -2.007], [-2.007, -4.245, -2.007], [-10.037, -8.5, 0.0], [-6.022, -8.5, 0.0], [-6.022, -2.833, 0.0], [-2.007, -2.833, 0.0], [-8.029, -7.089, 0.0], [-4.015, -7.089, 0.0], [-4.015, -1.422, 0.0], [-8.029, -1.422, 0.0], [-8.029, -5.667, 2.007], [-10.037, -9.911, 2.007], [-4.015, -5.667, 2.007], [-6.022, -9.911, 2.007], [-4.015, 0.0, 2.007], [-6.022, -4.245, 2.007], [0.0, 0.0, 2.007], [-2.007, -4.245, 2.007], [-10.037, -8.5, 4.015], [-6.022, -8.5, 4.015], [-6.022, -2.833, 4.015], [-2.007, -2.833, 4.015], [-8.029, -7.089, 4.015], [-4.015, -7.089, 4.015], [-4.015, -1.422, 4.015], [-8.029, -1.422, 4.015], [-8.029, -5.667, 6.022], [-10.037, -9.911, 6.022], [-4.015, -5.667, 6.022], [-6.022, -9.911, 6.022], [-4.015, 0.0, 6.022], [-6.022, -4.245, 6.022], [0.0, 0.0, 6.022], [-2.007, -4.245, 6.022], [-4.023, -1.438, 8.01], [-4.019, -7.085, 8.032], [-8.031, -7.092, 8.033], [-8.026, -1.425, 8.037], [-6.021, -8.5, 8.023], [-2.006, -2.831, 8.023], [-10.043, -8.501, 8.039], [-6.03, -2.848, 8.044], [-4.026, -0.004, 9.994], [-4.013, -5.656, 10.039], [-8.045, -5.668, 10.043], [-8.021, -0.01, 10.056], [-6.022, -9.933, 10.011], [-2.01, -4.229, 10.035], [-10.035, -9.906, 10.064], [-6.034, -4.243, 10.08], [-4.015, -7.124, 12.015], [-4.03, -1.405, 12.002], [-6.033, -8.484, 11.976], [-8.03, -7.096, 12.052], [-8.038, -1.412, 12.096], [-2.019, -2.811, 12.039], [-10.042, -8.524, 12.105], [-6.022, -2.822, 12.103], [-4.019, -5.755, 14.032], [-6.067, -9.846, 13.985], [-4.036, 0.019, 13.989], [-7.978, -5.683, 14.061], [-1.992, -4.345, 13.955], [-8.118, -0.009, 14.122], [-10.099, -9.951, 14.148], [-5.958, -4.237, 14.135], [-3.521, -1.344, 15.908], [-6.097, -8.449, 16.021], [-8.233, -6.906, 16.202], [-3.978, -6.843, 16.29], [-0.755, -1.218, 16.18], [-2.134, -3.416, 16.196], [-10.149, -8.614, 16.242], [-5.187, -3.455, 16.418], [-2.144, -5.312, 17.838], [-4.348, -9.061, 17.885], [-2.461, 0.444, 17.492], [-7.558, -3.017, 17.621], [-8.024, -8.88, 17.921], [-6.214, 0.855, 18.053], [-5.046, -5.374, 18.179], [-5.066, -1.288, 17.924], [-7.593, -5.802, 18.389], [-1.447, -3.217, 19.482], [-4.806, -7.775, 19.99], [-8.719, -10.205, 20.247], [-0.446, -0.588, 18.761], [-4.962, -3.127, 19.718], [-9.36, -5.908, 20.402], [-7.348, -7.761, 20.264], [-11.201, -10.921, 20.797], [-3.016, -1.079, 19.645], [-7.142, -2.241, 20.543], [-3.857, -5.393, 20.502], [-10.461, -8.28, 21.113], [-4.622, -7.881, 22.718], [-7.267, -11.37, 22.084], [-7.445, -1.626, 23.154], [-3.38, -2.751, 21.73], [-7.514, -6.015, 22.428], [-7.874, -8.806, 22.656], [-4.924, -10.698, 22.642], [-4.941, -1.226, 23.572], [-8.838, -3.721, 22.014], [-5.062, -5.259, 22.763], [-5.776, -9.147, 24.679], [-10.056, -10.728, 25.05], [-2.245, -2.03, 25.485], [-5.69, -3.614, 24.622], [-8.865, -6.291, 24.587], [-8.169, -8.667, 25.44], [-12.692, -11.476, 25.19], [-4.824, -1.688, 26.2], [-8.218, -3.761, 24.862], [-3.482, -6.34, 24.672]]}, "structure_relaxed_in_r2scan": {"lattice_angstrom": [[-8.029, 0.0, 0.0], [-4.015, -11.333, 0.0], [-0.968, -1.067, 45.036]], "species": ["Ga", "Ga", "Ga", "Ga", "Ga", "Ga", "Ga", "Ga", "Ga", "Ga", "Ga", "Ga", "Ga", "Ga", "Ga", "Ga", "Ga", "Ga", "Ga", "As", "Ga", "As", "Ga", "Ga", "As", "As", "Ga", "Al", "Al", "As", "Al", "As", "Al", "As", "As", "As", "As", "As", "As", "Ga", "Ga", "Ga", "Ga", "Al", "Al", "Al", "Al", "As", "As", "As", "As", "Ga", "As", "Ga", "As", "Ga", "As", "Ga", "As", "Al", "Al", "Al", "Al", "As", "As", "As", "As", "Ga", "As", "Ga", "As", "Ga", "As", "Ga", "As", "Al", "Al", "Al", "Al", "As", "As", "As", "As", "Ga", "As", "Ga", "As", "Ga", "As", "Ga", "As", "Al", "Al", "Al", "Al", "As", "As", "As", "As", "Ga", "As", "Ga", "As", "Ga", "As", "Ga", "As", "As", "As", "As", "As", "Al", "Al", "Al", "Al", "Ga", "Ga", "Ga", "Ga", "As", "As", "As", "As", "As", "As", "Al", "As", "As", "Al", "Al", "Al", "Ga", "As", "Ga", "Ga", "As", "Ga", "As", "As", "Ga", "Ga", "Ga", "Ga", "Ga", "Ga", "Ga", "Ga", "Ga", "Ga", "Ga", "Ga", "Ga", "Ga", "Ga", "Ga", "Ga", "Ga", "Ga", "Ga", "Ga", "Ga", "Ga", "Ga", "Ga", "Ga", "Ga", "Ga", "Ga", "Ga", "Ga", "Ga", "Ga", "Ga", "Ga", "Ga", "Ga", "Ga", "Ga", "Ga", "Ga", "Ga", "Ga", "Ga", "Ga", "Ga", "Ga", "Ga", "Ga"], "cartesian_positions_angstrom": [[-9.179, -7.472, -21.323], [-2.041, -2.87, -21.181], [-6.675, -5.446, -17.786], [-4.294, -6.228, -18.635], [-4.041, -8.762, -17.711], [-4.237, -3.625, -18.032], [-9.827, -5.066, -17.848], [-10.127, -10.728, -17.816], [-1.796, -0.813, -17.044], [-8.269, -2.889, -17.843], [-8.0, -9.06, -17.612], [-5.938, -9.718, -16.508], [-3.313, -6.659, -16.276], [-7.258, -1.02, -16.213], [-4.414, -1.368, -16.149], [-6.16, -3.327, -16.276], [-2.355, -3.096, -16.121], [-9.983, -8.786, -16.077], [-8.405, -6.733, -16.362], [-6.054, -4.338, -14.058], [-3.994, -5.691, -14.108], [-5.977, -10.016, -14.071], [-8.078, -5.75, -14.112], [-4.013, -0.062, -14.03], [-2.009, -4.212, -13.983], [-9.983, -9.902, -13.93], [-7.941, -0.055, -14.012], [-6.016, -8.507, -12.104], [-6.019, -2.874, -12.062], [-4.019, -7.082, -12.073], [-10.026, -8.448, -11.988], [-8.015, -7.079, -12.046], [-2.002, -2.789, -12.002], [-4.034, -1.443, -12.012], [-7.995, -1.442, -12.005], [-6.021, -9.912, -10.072], [-2.001, -4.263, -10.039], [-6.012, -4.256, -10.037], [-10.037, -9.906, -10.019], [-4.016, -5.677, -10.049], [-4.019, 0.007, -10.029], [-8.023, 0.006, -10.025], [-8.012, -5.67, -10.034], [-6.02, -8.509, -8.044], [-2.006, -2.84, -8.034], [-6.018, -2.831, -8.033], [-10.035, -8.493, -8.02], [-4.016, -7.089, -8.033], [-4.01, -1.42, -8.027], [-8.03, -1.422, -8.025], [-8.024, -7.09, -8.028], [-8.029, -5.667, -6.022], [-10.037, -9.911, -6.022], [-4.015, -5.667, -6.022], [-6.022, -9.911, -6.022], [-4.015, 0.0, -6.022], [-6.022, -4.245, -6.022], [0.0, 0.0, -6.022], [-2.007, -4.245, -6.022], [-10.037, -8.5, -4.015], [-6.022, -8.5, -4.015], [-6.022, -2.833, -4.015], [-2.007, -2.833, -4.015], [-8.029, -7.089, -4.015], [-4.015, -7.089, -4.015], [-4.015, -1.422, -4.015], [-8.029, -1.422, -4.015], [-8.029, -5.667, -2.007], [-10.037, -9.911, -2.007], [-4.015, -5.667, -2.007], [-6.022, -9.911, -2.007], [-4.015, 0.0, -2.007], [-6.022, -4.245, -2.007], [0.0, 0.0, -2.007], [-2.007, -4.245, -2.007], [-10.037, -8.5, 0.0], [-6.022, -8.5, 0.0], [-6.022, -2.833, 0.0], [-2.007, -2.833, 0.0], [-8.029, -7.089, 0.0], [-4.015, -7.089, 0.0], [-4.015, -1.422, 0.0], [-8.029, -1.422, 0.0], [-8.029, -5.667, 2.007], [-10.037, -9.911, 2.007], [-4.015, -5.667, 2.007], [-6.022, -9.911, 2.007], [-4.015, 0.0, 2.007], [-6.022, -4.245, 2.007], [0.0, 0.0, 2.007], [-2.007, -4.245, 2.007], [-10.037, -8.5, 4.015], [-6.022, -8.5, 4.015], [-6.022, -2.833, 4.015], [-2.007, -2.833, 4.015], [-8.029, -7.089, 4.015], [-4.015, -7.089, 4.015], [-4.015, -1.422, 4.015], [-8.029, -1.422, 4.015], [-8.029, -5.667, 6.022], [-10.037, -9.911, 6.022], [-4.015, -5.667, 6.022], [-6.022, -9.911, 6.022], [-4.015, 0.0, 6.022], [-6.022, -4.245, 6.022], [0.0, 0.0, 6.022], [-2.007, -4.245, 6.022], [-4.023, -1.429, 8.012], [-4.017, -7.077, 8.033], [-8.033, -7.08, 8.037], [-8.026, -1.418, 8.033], [-6.023, -8.494, 8.024], [-2.007, -2.825, 8.023], [-10.04, -8.498, 8.042], [-6.029, -2.843, 8.042], [-4.027, -0.005, 10.003], [-4.016, -5.644, 10.036], [-8.05, -5.65, 10.044], [-8.027, -0.007, 10.049], [-6.029, -9.935, 10.007], [-2.016, -4.22, 10.037], [-10.038, -9.914, 10.061], [-6.036, -4.234, 10.079], [-4.021, -7.124, 11.995], [-4.029, -1.387, 12.022], [-6.046, -8.472, 11.964], [-8.044, -7.085, 12.039], [-8.044, -1.397, 12.085], [-2.023, -2.807, 12.051], [-10.046, -8.522, 12.096], [-6.023, -2.802, 12.096], [-4.033, -5.78, 14.025], [-6.09, -9.81, 13.986], [-4.047, 0.037, 14.027], [-7.996, -5.728, 14.092], [-2.012, -4.369, 13.947], [-8.135, 0.024, 14.106], [-10.113, -9.913, 14.159], [-5.976, -4.254, 14.1], [-3.537, -1.315, 15.977], [-6.129, -8.418, 16.017], [-8.236, -6.869, 16.286], [-4.091, -6.862, 16.311], [-0.796, -1.235, 16.116], [-2.163, -3.455, 16.196], [-10.177, -8.575, 16.264], [-5.174, -3.485, 16.347], [-2.187, -5.399, 17.807], [-4.338, -9.077, 17.888], [-2.35, 0.461, 17.486], [-7.608, -3.062, 17.425], [-8.03, -8.946, 17.865], [-6.171, 0.864, 18.036], [-4.994, -5.318, 18.197], [-5.248, -1.384, 17.884], [-7.548, -5.604, 18.408], [-1.26, -3.203, 19.496], [-4.836, -7.781, 20.006], [-8.725, -10.068, 20.233], [-0.323, -0.688, 18.717], [-4.982, -3.107, 19.745], [-9.364, -5.81, 20.379], [-7.398, -7.694, 20.184], [-11.186, -10.902, 20.753], [-3.039, -1.105, 19.507], [-7.06, -2.193, 20.756], [-3.922, -5.364, 20.575], [-10.402, -8.113, 21.114], [-4.62, -7.886, 22.74], [-7.264, -11.348, 21.967], [-7.217, -1.56, 23.281], [-3.271, -2.697, 21.632], [-7.685, -6.018, 22.571], [-7.688, -8.768, 22.636], [-4.909, -10.602, 22.586], [-4.55, -1.337, 23.758], [-8.816, -3.675, 22.015], [-5.157, -5.309, 22.833], [-5.734, -9.222, 24.725], [-10.021, -10.816, 24.935], [-2.358, -2.014, 25.432], [-5.803, -3.62, 24.674], [-8.822, -6.33, 24.907], [-8.116, -8.751, 25.494], [-12.703, -11.559, 25.108], [-4.893, -1.787, 26.37], [-8.356, -3.727, 24.677], [-3.456, -6.428, 24.677]]}}, {"contact_face": "(110)", "contact_strains_percent": [-0.0, -4.9], "area_angstrom2": 113.8, "formula": "Al35As75Ga135", "electron_barrier_eV": 1.06, "hole_barrier_eV": 0.68, "interface_energy_J_per_m2": 0.73, "k_mesh": [4, 2, 1], "largest_force_eV_per_angstrom": 0.067, "relaxation_settled": true, "thickest_mixed_layer_angstrom": 0.0, "contact_atoms": 94, "contact_atoms_over_3.6_angstrom_from_the_semiconductors": 67, "structure_from_the_learned_potential": {"lattice_angstrom": [[-8.029, 5.667, 0.0], [-4.015, -11.333, 0.0], [-1.673, 0.082, 46.438]], "species": ["Ga", "Ga", "Ga", "Ga", "Ga", "Ga", "Ga", "Ga", "Ga", "Ga", "Ga", "Ga", "Ga", "Ga", "Ga", "Ga", "Ga", "Ga", "Ga", "Ga", "Ga", "Ga", "Ga", "Ga", "Ga", "As", "As", "Ga", "As", "Ga", "Ga", "As", "Ga", "Ga", "As", "Al", "Al", "Al", "As", "As", "As", "Al", "Al", "As", "As", "As", "As", "As", "As", "As", "Ga", "Ga", "Ga", "Ga", "Ga", "Al", "Al", "Al", "Al", "Al", "As", "As", "As", "As", "As", "Ga", "As", "Ga", "As", "Ga", "As", "Ga", "As", "Ga", "As", "Al", "Al", "Al", "Al", "Al", "As", "As", "As", "As", "As", "Ga", "As", "Ga", "As", "Ga", "As", "Ga", "As", "Ga", "As", "Al", "Al", "Al", "Al", "Al", "As", "As", "As", "As", "As", "Ga", "As", "Ga", "As", "Ga", "As", "Ga", "As", "Ga", "As", "Al", "Al", "Al", "Al", "Al", "As", "As", "As", "As", "As", "Ga", "As", "Ga", "As", "Ga", "As", "Ga", "As", "Ga", "As", "As", "As", "As", "As", "As", "Al", "Al", "Al", "Al", "Al", "Ga", "Ga", "Ga", "Ga", "Ga", "As", "As", "As", "As", "As", "As", "Al", "As", "As", "As", "Al", "As", "Al", "Al", "Al", "As", "Ga", "Ga", "As", "Ga", "As", "Ga", "As", "Ga", "As", "Ga", "Ga", "Ga", "Ga", "Ga", "Ga", "Ga", "Ga", "Ga", "Ga", "Ga", "Ga", "Ga", "Ga", "Ga", "Ga", "Ga", "Ga", "Ga", "Ga", "Ga", "Ga", "Ga", "Ga", "Ga", "Ga", "Ga", "Ga", "Ga", "Ga", "Ga", "Ga", "Ga", "Ga", "Ga", "Ga", "Ga", "Ga", "Ga", "Ga", "Ga", "Ga", "Ga", "Ga", "Ga", "Ga", "Ga", "Ga", "Ga", "Ga", "Ga", "Ga", "Ga", "Ga", "Ga", "Ga", "Ga", "Ga", "Ga", "Ga", "Ga", "Ga", "Ga", "Ga", "Ga", "Ga", "Ga", "Ga", "Ga", "Ga"], "cartesian_positions_angstrom": [[-9.981, -1.249, -18.584], [-7.828, 4.285, -18.894], [-6.962, -0.908, -18.878], [-1.896, -3.505, -18.563], [-8.29, -6.359, -18.782], [-6.127, -4.976, -18.569], [-2.039, 1.138, -18.332], [-4.438, -0.203, -18.208], [-3.889, -8.835, -18.11], [-8.026, -3.264, -17.9], [-3.799, -5.122, -17.706], [-7.746, 1.252, -17.53], [-4.253, 2.331, -17.712], [-10.1, -4.954, -17.478], [-2.026, -1.089, -17.059], [-5.725, -3.506, -16.29], [-7.575, 4.655, -16.291], [-2.898, -3.263, -16.117], [-7.369, -1.265, -16.272], [-6.028, -8.415, -16.229], [-8.272, -6.894, -16.245], [-3.85, -7.077, -16.109], [-4.563, -1.28, -15.971], [-6.204, 2.611, -16.098], [-9.705, -2.648, -15.899], [-2.022, 1.479, -14.161], [-2.028, -4.308, -14.077], [-7.986, -0.011, -14.122], [-5.993, -4.406, -14.031], [-8.017, 5.767, -14.122], [-4.034, 0.056, -14.016], [-9.958, -4.208, -13.996], [-8.04, -5.733, -14.037], [-3.975, -5.821, -13.975], [-6.03, 1.471, -13.967], [-1.998, -2.814, -12.093], [-6.007, -2.844, -12.096], [-6.031, -8.535, -12.069], [-8.051, 4.312, -12.106], [-4.007, -1.414, -12.052], [-8.01, -1.419, -12.083], [-6.062, 2.895, -12.001], [-9.994, -2.84, -11.976], [-8.029, -7.117, -12.028], [-4.003, -7.168, -11.963], [-1.996, -4.236, -10.076], [-6.011, -4.233, -10.061], [-2.021, 1.412, -10.048], [-6.024, 1.431, -10.034], [-10.019, -4.271, -10.006], [-8.019, 0.004, -10.051], [-8.041, 5.671, -10.043], [-4.022, -0.013, -10.022], [-4.008, -5.66, -10.021], [-8.005, -5.672, -10.025], [-2.004, -2.842, -8.04], [-6.02, -8.505, -8.034], [-6.024, -2.834, -8.033], [-10.035, -2.831, -8.02], [-6.023, 2.836, -8.023], [-8.029, -1.422, -8.041], [-8.032, 4.241, -8.038], [-4.014, -1.435, -8.022], [-4.014, -7.092, -8.022], [-8.022, -7.098, -8.025], [-8.029, -5.667, -6.022], [-6.022, 1.422, -6.022], [-8.029, 0.0, -6.022], [-10.037, -4.245, -6.022], [-4.015, -5.667, -6.022], [-6.022, -9.911, -6.022], [-4.015, 0.0, -6.022], [-6.022, -4.245, -6.022], [0.0, 0.0, -6.022], [-2.007, -4.245, -6.022], [-6.022, 2.833, -4.015], [-10.037, -2.833, -4.015], [-6.022, -8.5, -4.015], [-6.022, -2.833, -4.015], [-2.007, -2.833, -4.015], [-8.029, -7.089, -4.015], [-8.029, -1.422, -4.015], [-4.015, -7.089, -4.015], [-4.015, -1.422, -4.015], [-8.029, 4.245, -4.015], [-8.029, -5.667, -2.007], [-6.022, 1.422, -2.007], [-8.029, 0.0, -2.007], [-10.037, -4.245, -2.007], [-4.015, -5.667, -2.007], [-6.022, -9.911, -2.007], [-4.015, 0.0, -2.007], [-6.022, -4.245, -2.007], [0.0, 0.0, -2.007], [-2.007, -4.245, -2.007], [-6.022, 2.833, 0.0], [-10.037, -2.833, 0.0], [-6.022, -8.5, 0.0], [-6.022, -2.833, 0.0], [-2.007, -2.833, 0.0], [-8.029, -7.089, 0.0], [-8.029, -1.422, 0.0], [-4.015, -7.089, 0.0], [-4.015, -1.422, 0.0], [-8.029, 4.245, 0.0], [-8.029, -5.667, 2.007], [-6.022, 1.422, 2.007], [-8.029, 0.0, 2.007], [-10.037, -4.245, 2.007], [-4.015, -5.667, 2.007], [-6.022, -9.911, 2.007], [-4.015, 0.0, 2.007], [-6.022, -4.245, 2.007], [0.0, 0.0, 2.007], [-2.007, -4.245, 2.007], [-6.022, 2.833, 4.015], [-10.037, -2.833, 4.015], [-6.022, -8.5, 4.015], [-6.022, -2.833, 4.015], [-2.007, -2.833, 4.015], [-8.029, -7.089, 4.015], [-8.029, -1.422, 4.015], [-4.015, -7.089, 4.015], [-4.015, -1.422, 4.015], [-8.029, 4.245, 4.015], [-8.029, -5.667, 6.022], [-6.022, 1.422, 6.022], [-8.029, 0.0, 6.022], [-10.037, -4.245, 6.022], [-4.015, -5.667, 6.022], [-6.022, -9.911, 6.022], [-4.015, 0.0, 6.022], [-6.022, -4.245, 6.022], [0.0, 0.0, 6.022], [-2.007, -4.245, 6.022], [-4.019, -7.093, 8.018], [-4.023, -1.434, 8.027], [-8.035, -7.09, 8.032], [-8.028, 4.239, 8.026], [-8.036, -1.421, 8.041], [-6.029, -8.499, 8.02], [-2.007, -2.832, 8.027], [-10.042, -2.834, 8.034], [-6.033, -2.837, 8.036], [-6.024, 2.827, 8.034], [-4.009, -5.657, 10.01], [-4.024, -0.012, 10.033], [-8.041, -5.661, 10.039], [-8.038, 5.662, 10.033], [-8.038, -0.006, 10.064], [-2.023, 1.411, 10.018], [-2.008, -4.234, 10.043], [-10.048, -4.246, 10.049], [-6.021, -4.243, 10.055], [-6.025, 1.417, 10.051], [-4.023, -7.109, 11.981], [-6.052, -8.439, 11.961], [-4.021, -1.399, 12.076], [-8.052, -7.049, 12.066], [-8.042, 4.223, 12.04], [-2.029, -2.836, 12.064], [-8.039, -1.463, 12.072], [-6.012, -2.824, 12.068], [-10.056, -2.862, 12.077], [-6.027, 2.824, 12.062], [-1.978, 1.488, 13.946], [-4.09, -5.752, 14.004], [-3.995, 0.081, 14.05], [-2.034, -4.393, 13.985], [-8.055, 5.658, 14.02], [-5.996, -4.201, 14.101], [-7.992, -5.682, 14.144], [-6.084, 1.397, 14.077], [-8.03, -0.11, 14.121], [-10.033, -4.296, 14.1], [-3.537, -1.149, 16.133], [-4.111, -7.145, 16.041], [-8.086, -7.153, 16.093], [-0.545, -1.267, 16.097], [-6.224, -8.772, 16.112], [-2.356, -3.375, 16.155], [-10.222, -3.048, 16.19], [-6.176, 2.904, 16.022], [-5.257, -3.199, 16.267], [-8.419, -1.255, 16.33], [-6.075, -1.06, 17.477], [-8.227, 2.435, 17.717], [-2.234, 0.617, 17.626], [-4.33, -5.059, 17.622], [-8.066, -5.764, 18.102], [-7.958, -3.156, 18.16], [-9.832, 0.35, 17.986], [-5.705, -7.204, 18.162], [-10.501, -4.312, 18.294], [-5.829, 1.472, 18.112], [-3.65, -1.309, 18.744], [-8.13, 5.076, 18.532], [-9.906, -6.543, 19.858], [-8.209, -0.837, 19.527], [-4.155, 1.062, 19.878], [-4.241, -8.541, 19.733], [-6.143, -4.48, 19.589], [-2.052, -2.92, 19.758], [-7.362, -6.756, 20.419], [-5.717, -1.091, 20.266], [-1.608, 0.692, 20.258], [-9.671, -2.845, 20.317], [-3.562, -4.913, 20.155], [-7.432, 2.76, 20.221], [-7.377, -8.815, 21.782], [-5.418, -3.09, 21.698], [-1.303, -1.301, 21.684], [-9.401, -4.82, 21.781], [-3.491, -6.867, 21.648], [-7.448, 0.689, 21.609], [-4.841, -8.988, 22.317], [-2.958, -3.204, 22.353], [-6.792, 4.344, 22.384], [-6.861, -5.115, 22.368], [-8.978, -1.254, 22.346], [-4.955, 0.455, 22.432], [-5.18, 2.962, 23.69], [-7.238, -2.552, 23.574], [-3.274, -0.8, 23.809], [-11.277, -4.598, 23.729], [-5.269, -6.454, 23.746], [-9.304, 1.217, 23.673], [-6.623, -8.572, 24.322], [-4.794, -2.829, 24.432], [-8.743, 4.649, 24.254], [-8.746, -4.568, 24.3], [-10.791, -0.917, 24.269], [-6.811, 1.019, 24.3], [-2.454, 0.784, 25.834], [-4.651, -4.865, 25.885], [-8.549, 2.729, 25.82], [-8.365, -6.631, 25.57], [-10.557, -2.878, 25.79], [-6.52, -0.945, 25.759], [-11.945, -4.976, 26.298], [-10.081, 0.753, 26.22], [-6.073, 2.822, 26.208], [-6.045, -6.953, 26.502], [-7.947, -3.027, 26.22], [-4.071, -1.177, 26.536]]}, "structure_relaxed_in_r2scan": {"lattice_angstrom": [[-8.029, 5.667, 0.0], [-4.015, -11.333, 0.0], [-1.666, -0.02, 46.461]], "species": ["Ga", "Ga", "Ga", "Ga", "Ga", "Ga", "Ga", "Ga", "Ga", "Ga", "Ga", "Ga", "Ga", "Ga", "Ga", "Ga", "Ga", "Ga", "Ga", "Ga", "Ga", "Ga", "Ga", "Ga", "Ga", "As", "As", "Ga", "As", "Ga", "Ga", "As", "Ga", "Ga", "As", "Al", "Al", "Al", "As", "As", "As", "Al", "Al", "As", "As", "As", "As", "As", "As", "As", "Ga", "Ga", "Ga", "Ga", "Ga", "Al", "Al", "Al", "Al", "Al", "As", "As", "As", "As", "As", "Ga", "As", "Ga", "As", "Ga", "As", "Ga", "As", "Ga", "As", "Al", "Al", "Al", "Al", "Al", "As", "As", "As", "As", "As", "Ga", "As", "Ga", "As", "Ga", "As", "Ga", "As", "Ga", "As", "Al", "Al", "Al", "Al", "Al", "As", "As", "As", "As", "As", "Ga", "As", "Ga", "As", "Ga", "As", "Ga", "As", "Ga", "As", "Al", "Al", "Al", "Al", "Al", "As", "As", "As", "As", "As", "Ga", "As", "Ga", "As", "Ga", "As", "Ga", "As", "Ga", "As", "As", "As", "As", "As", "As", "Al", "Al", "Al", "Al", "Al", "Ga", "Ga", "Ga", "Ga", "Ga", "As", "As", "As", "As", "As", "As", "Al", "As", "As", "As", "Al", "As", "Al", "Al", "Al", "As", "Ga", "Ga", "As", "Ga", "As", "Ga", "As", "Ga", "As", "Ga", "Ga", "Ga", "Ga", "Ga", "Ga", "Ga", "Ga", "Ga", "Ga", "Ga", "Ga", "Ga", "Ga", "Ga", "Ga", "Ga", "Ga", "Ga", "Ga", "Ga", "Ga", "Ga", "Ga", "Ga", "Ga", "Ga", "Ga", "Ga", "Ga", "Ga", "Ga", "Ga", "Ga", "Ga", "Ga", "Ga", "Ga", "Ga", "Ga", "Ga", "Ga", "Ga", "Ga", "Ga", "Ga", "Ga", "Ga", "Ga", "Ga", "Ga", "Ga", "Ga", "Ga", "Ga", "Ga", "Ga", "Ga", "Ga", "Ga", "Ga", "Ga", "Ga", "Ga", "Ga", "Ga", "Ga", "Ga", "Ga", "Ga"], "cartesian_positions_angstrom": [[-9.983, -1.235, -18.6], [-7.792, 4.26, -18.879], [-6.92, -0.902, -18.925], [-1.901, -3.472, -18.562], [-8.219, -6.277, -18.759], [-6.082, -4.881, -18.558], [-2.028, 1.111, -18.303], [-4.463, -0.142, -18.221], [-3.901, -8.849, -18.191], [-8.021, -3.238, -17.907], [-3.762, -5.124, -17.693], [-7.834, 1.138, -17.452], [-4.235, 2.379, -17.729], [-10.114, -4.986, -17.47], [-2.008, -1.124, -17.076], [-5.73, -3.497, -16.267], [-7.578, 4.625, -16.269], [-2.964, -3.262, -16.1], [-7.366, -1.302, -16.244], [-6.01, -8.463, -16.244], [-8.3, -6.892, -16.242], [-3.859, -7.097, -16.111], [-4.56, -1.245, -15.993], [-6.228, 2.546, -16.14], [-9.725, -2.707, -15.93], [-2.03, 1.493, -14.141], [-2.03, -4.298, -14.083], [-7.981, -0.02, -14.127], [-5.996, -4.417, -14.02], [-8.023, 5.772, -14.12], [-4.036, 0.053, -14.018], [-9.956, -4.212, -13.979], [-8.043, -5.748, -14.031], [-3.976, -5.824, -13.968], [-6.036, 1.474, -13.967], [-2.003, -2.81, -12.096], [-6.01, -2.84, -12.098], [-6.025, -8.526, -12.058], [-8.051, 4.316, -12.098], [-4.013, -1.41, -12.044], [-8.009, -1.406, -12.069], [-6.063, 2.894, -12.001], [-9.985, -2.834, -11.968], [-8.029, -7.116, -12.013], [-3.995, -7.163, -11.949], [-1.996, -4.234, -10.075], [-6.014, -4.235, -10.061], [-2.021, 1.41, -10.04], [-6.024, 1.428, -10.03], [-10.024, -4.274, -10.001], [-8.018, 0.008, -10.049], [-8.042, 5.669, -10.044], [-4.022, -0.012, -10.025], [-4.006, -5.654, -10.021], [-8.008, -5.669, -10.024], [-2.003, -2.839, -8.042], [-6.018, -8.503, -8.034], [-6.024, -2.835, -8.036], [-10.032, -2.83, -8.021], [-6.021, 2.837, -8.025], [-8.028, -1.416, -8.038], [-8.03, 4.247, -8.035], [-4.015, -1.428, -8.021], [-4.012, -7.084, -8.022], [-8.021, -7.092, -8.023], [-8.029, -5.667, -6.022], [-6.022, 1.422, -6.022], [-8.029, 0.0, -6.022], [-10.037, -4.245, -6.022], [-4.015, -5.667, -6.022], [-6.022, -9.911, -6.022], [-4.015, 0.0, -6.022], [-6.022, -4.245, -6.022], [0.0, 0.0, -6.022], [-2.007, -4.245, -6.022], [-6.022, 2.833, -4.015], [-10.037, -2.833, -4.015], [-6.022, -8.5, -4.015], [-6.022, -2.833, -4.015], [-2.007, -2.833, -4.015], [-8.029, -7.089, -4.015], [-8.029, -1.422, -4.015], [-4.015, -7.089, -4.015], [-4.015, -1.422, -4.015], [-8.029, 4.245, -4.015], [-8.029, -5.667, -2.007], [-6.022, 1.422, -2.007], [-8.029, 0.0, -2.007], [-10.037, -4.245, -2.007], [-4.015, -5.667, -2.007], [-6.022, -9.911, -2.007], [-4.015, 0.0, -2.007], [-6.022, -4.245, -2.007], [0.0, 0.0, -2.007], [-2.007, -4.245, -2.007], [-6.022, 2.833, 0.0], [-10.037, -2.833, 0.0], [-6.022, -8.5, 0.0], [-6.022, -2.833, 0.0], [-2.007, -2.833, 0.0], [-8.029, -7.089, 0.0], [-8.029, -1.422, 0.0], [-4.015, -7.089, 0.0], [-4.015, -1.422, 0.0], [-8.029, 4.245, 0.0], [-8.029, -5.667, 2.007], [-6.022, 1.422, 2.007], [-8.029, 0.0, 2.007], [-10.037, -4.245, 2.007], [-4.015, -5.667, 2.007], [-6.022, -9.911, 2.007], [-4.015, 0.0, 2.007], [-6.022, -4.245, 2.007], [0.0, 0.0, 2.007], [-2.007, -4.245, 2.007], [-6.022, 2.833, 4.015], [-10.037, -2.833, 4.015], [-6.022, -8.5, 4.015], [-6.022, -2.833, 4.015], [-2.007, -2.833, 4.015], [-8.029, -7.089, 4.015], [-8.029, -1.422, 4.015], [-4.015, -7.089, 4.015], [-4.015, -1.422, 4.015], [-8.029, 4.245, 4.015], [-8.029, -5.667, 6.022], [-6.022, 1.422, 6.022], [-8.029, 0.0, 6.022], [-10.037, -4.245, 6.022], [-4.015, -5.667, 6.022], [-6.022, -9.911, 6.022], [-4.015, 0.0, 6.022], [-6.022, -4.245, 6.022], [0.0, 0.0, 6.022], [-2.007, -4.245, 6.022], [-4.022, -7.088, 8.017], [-4.024, -1.428, 8.028], [-8.038, -7.085, 8.028], [-8.033, 4.244, 8.024], [-8.039, -1.418, 8.039], [-6.032, -8.498, 8.021], [-2.011, -2.832, 8.031], [-10.045, -2.833, 8.034], [-6.034, -2.837, 8.039], [-6.027, 2.829, 8.033], [-4.021, -5.653, 10.008], [-4.03, -0.015, 10.039], [-8.052, -5.66, 10.035], [-8.047, 5.662, 10.031], [-8.049, -0.003, 10.06], [-2.03, 1.407, 10.011], [-2.019, -4.238, 10.044], [-10.06, -4.25, 10.042], [-6.036, -4.246, 10.054], [-6.034, 1.41, 10.039], [-4.036, -7.093, 11.982], [-6.056, -8.44, 11.955], [-4.039, -1.404, 12.074], [-8.066, -7.054, 12.051], [-8.055, 4.224, 12.03], [-2.044, -2.83, 12.062], [-8.056, -1.459, 12.06], [-6.031, -2.83, 12.07], [-10.074, -2.851, 12.063], [-6.042, 2.824, 12.044], [-2.016, 1.474, 13.922], [-4.111, -5.743, 14.022], [-4.008, 0.055, 14.074], [-2.062, -4.374, 13.987], [-8.081, 5.666, 14.013], [-6.037, -4.193, 14.11], [-8.033, -5.693, 14.127], [-6.096, 1.388, 14.049], [-8.064, -0.091, 14.102], [-10.061, -4.286, 14.074], [-3.592, -1.147, 16.176], [-4.172, -7.144, 16.058], [-8.084, -7.192, 16.107], [-0.518, -1.286, 16.083], [-6.127, -8.776, 16.092], [-2.342, -3.327, 16.155], [-10.253, -3.039, 16.166], [-6.269, 2.972, 15.909], [-5.394, -3.2, 16.315], [-8.42, -1.235, 16.358], [-6.057, -0.938, 17.438], [-8.216, 2.456, 17.741], [-2.331, 0.69, 17.676], [-4.318, -5.062, 17.562], [-8.052, -5.796, 18.126], [-7.921, -3.186, 18.103], [-9.838, 0.438, 18.066], [-5.703, -7.209, 18.244], [-10.472, -4.314, 18.271], [-5.78, 1.595, 18.057], [-3.647, -1.357, 18.766], [-8.147, 5.128, 18.504], [-9.913, -6.537, 19.832], [-8.181, -0.914, 19.462], [-4.158, 1.097, 19.847], [-4.203, -8.54, 19.759], [-6.1, -4.514, 19.575], [-2.024, -2.921, 19.772], [-7.356, -6.763, 20.459], [-5.691, -1.072, 20.257], [-1.587, 0.698, 20.286], [-9.647, -2.868, 20.318], [-3.543, -4.959, 20.148], [-7.402, 2.766, 20.24], [-7.362, -8.84, 21.795], [-5.41, -3.08, 21.676], [-1.344, -1.299, 21.709], [-9.362, -4.841, 21.794], [-3.503, -6.868, 21.702], [-7.455, 0.649, 21.574], [-4.839, -9.013, 22.33], [-2.952, -3.29, 22.328], [-6.799, 4.346, 22.379], [-6.834, -5.118, 22.374], [-8.987, -1.304, 22.368], [-4.962, 0.451, 22.416], [-5.142, 2.987, 23.677], [-7.189, -2.523, 23.58], [-3.24, -0.801, 23.757], [-11.219, -4.578, 23.731], [-5.22, -6.427, 23.768], [-9.258, 1.18, 23.649], [-6.574, -8.54, 24.367], [-4.747, -2.83, 24.404], [-8.705, 4.704, 24.274], [-8.694, -4.563, 24.317], [-10.724, -0.915, 24.316], [-6.754, 1.022, 24.319], [-2.452, 0.744, 25.826], [-4.585, -4.889, 25.849], [-8.591, 2.72, 25.71], [-8.376, -6.654, 25.557], [-10.557, -2.87, 25.829], [-6.501, -0.949, 25.772], [-11.919, -4.986, 26.319], [-10.01, 0.752, 26.281], [-6.144, 2.868, 26.208], [-6.087, -6.893, 26.63], [-7.866, -3.073, 26.219], [-4.038, -1.207, 26.538]]}}, {"contact_face": "(010)", "contact_strains_percent": [0.2, -6.4], "area_angstrom2": 113.8, "formula": "Al35As75Ga131", "electron_barrier_eV": 1.17, "hole_barrier_eV": 0.57, "interface_energy_J_per_m2": 0.63, "k_mesh": [4, 2, 1], "largest_force_eV_per_angstrom": 0.087, "relaxation_settled": true, "thickest_mixed_layer_angstrom": 0.0, "contact_atoms": 90, "contact_atoms_over_3.6_angstrom_from_the_semiconductors": 68, "structure_from_the_learned_potential": {"lattice_angstrom": [[-8.029, 5.667, 0.0], [-4.015, -11.333, 0.0], [1.238, 2.21, 45.717]], "species": ["Ga", "Ga", "Ga", "Ga", "Ga", "Ga", "Ga", "Ga", "Ga", "Ga", "Ga", "Ga", "Ga", "Ga", "Ga", "Ga", "Ga", "Ga", "Ga", "Ga", "Ga", "As", "As", "Ga", "Ga", "As", "As", "As", "Ga", "Ga", "Ga", "Al", "Al", "Al", "As", "Al", "Al", "As", "As", "As", "As", "As", "As", "As", "As", "As", "Ga", "Ga", "Ga", "Ga", "Ga", "Al", "Al", "Al", "Al", "Al", "As", "As", "As", "As", "As", "Ga", "As", "Ga", "As", "Ga", "As", "Ga", "As", "Ga", "As", "Al", "Al", "Al", "Al", "Al", "As", "As", "As", "As", "As", "Ga", "As", "Ga", "As", "Ga", "As", "Ga", "As", "Ga", "As", "Al", "Al", "Al", "Al", "Al", "As", "As", "As", "As", "As", "Ga", "As", "Ga", "As", "Ga", "As", "Ga", "As", "Ga", "As", "Al", "Al", "Al", "Al", "Al", "As", "As", "As", "As", "As", "Ga", "As", "Ga", "As", "Ga", "As", "Ga", "As", "Ga", "As", "As", "As", "As", "As", "As", "Al", "Al", "Al", "Al", "Al", "Ga", "Ga", "Ga", "Ga", "Ga", "As", "As", "As", "As", "As", "As", "As", "As", "As", "As", "Al", "Al", "Al", "Al", "Al", "Ga", "Ga", "Ga", "As", "As", "Ga", "As", "Ga", "As", "As", "Ga", "Ga", "Ga", "Ga", "Ga", "Ga", "Ga", "Ga", "Ga", "Ga", "Ga", "Ga", "Ga", "Ga", "Ga", "Ga", "Ga", "Ga", "Ga", "Ga", "Ga", "Ga", "Ga", "Ga", "Ga", "Ga", "Ga", "Ga", "Ga", "Ga", "Ga", "Ga", "Ga", "Ga", "Ga", "Ga", "Ga", "Ga", "Ga", "Ga", "Ga", "Ga", "Ga", "Ga", "Ga", "Ga", "Ga", "Ga", "Ga", "Ga", "Ga", "Ga", "Ga", "Ga", "Ga", "Ga", "Ga", "Ga", "Ga", "Ga", "Ga", "Ga", "Ga", "Ga", "Ga", "Ga", "Ga", "Ga", "Ga", "Ga"], "cartesian_positions_angstrom": [[-9.507, -5.487, -17.813], [-2.571, -0.786, -17.81], [-8.801, 0.656, -17.834], [-3.64, 1.821, -17.657], [-10.241, -1.438, -17.797], [-4.307, -10.873, -17.749], [-6.192, -6.61, -17.646], [-8.132, 3.1, -17.809], [-6.03, 0.127, -17.71], [-8.235, -3.275, -17.69], [-4.342, -4.486, -17.629], [-2.383, -3.267, -16.513], [-5.492, -8.958, -16.312], [-10.703, -3.493, -16.306], [-8.233, -7.01, -16.188], [-5.869, 2.306, -16.305], [-6.144, -3.267, -16.247], [-4.423, -1.362, -16.152], [-7.878, -1.184, -16.222], [-4.082, -6.775, -16.133], [-7.039, 4.553, -16.074], [-2.025, -4.15, -14.162], [-1.933, 1.302, -14.111], [-8.019, -5.742, -14.067], [-4.015, -0.083, -14.066], [-6.023, 1.364, -14.042], [-9.991, -4.205, -14.035], [-6.068, -4.256, -14.01], [-8.085, 0.002, -14.067], [-4.01, -5.61, -14.006], [-7.898, 5.595, -13.971], [-5.996, -8.535, -12.117], [-2.008, -2.826, -12.084], [-6.001, 2.806, -12.05], [-8.015, -7.127, -12.046], [-6.051, -2.802, -12.044], [-10.042, -2.778, -12.047], [-4.013, -1.432, -12.026], [-8.005, 4.199, -11.999], [-4.027, -7.069, -12.043], [-8.047, -1.376, -12.04], [-1.994, 1.423, -10.07], [-2.014, -4.24, -10.065], [-10.026, -4.244, -10.066], [-6.008, 1.411, -10.035], [-6.03, -4.234, -10.046], [-8.021, -5.68, -10.043], [-4.0, -0.006, -10.022], [-8.018, 5.666, -10.024], [-4.025, -5.664, -10.025], [-8.032, 0.015, -10.019], [-6.02, -8.509, -8.043], [-2.006, -2.84, -8.04], [-10.035, -2.844, -8.041], [-6.017, 2.829, -8.032], [-6.027, -2.835, -8.031], [-8.026, -7.094, -8.029], [-4.012, -1.43, -8.022], [-8.026, 4.239, -8.023], [-8.034, -1.424, -8.026], [-4.015, -7.096, -8.026], [-8.029, -5.667, -6.022], [-6.022, 1.422, -6.022], [-8.029, 0.0, -6.022], [-10.037, -4.245, -6.022], [-4.015, -5.667, -6.022], [-6.022, -9.911, -6.022], [-4.015, 0.0, -6.022], [-6.022, -4.245, -6.022], [0.0, 0.0, -6.022], [-2.007, -4.245, -6.022], [-6.022, 2.833, -4.015], [-10.037, -2.833, -4.015], [-6.022, -8.5, -4.015], [-6.022, -2.833, -4.015], [-2.007, -2.833, -4.015], [-8.029, -7.089, -4.015], [-8.029, -1.422, -4.015], [-4.015, -7.089, -4.015], [-4.015, -1.422, -4.015], [-8.029, 4.245, -4.015], [-8.029, -5.667, -2.007], [-6.022, 1.422, -2.007], [-8.029, 0.0, -2.007], [-10.037, -4.245, -2.007], [-4.015, -5.667, -2.007], [-6.022, -9.911, -2.007], [-4.015, 0.0, -2.007], [-6.022, -4.245, -2.007], [0.0, 0.0, -2.007], [-2.007, -4.245, -2.007], [-6.022, 2.833, 0.0], [-10.037, -2.833, 0.0], [-6.022, -8.5, 0.0], [-6.022, -2.833, 0.0], [-2.007, -2.833, 0.0], [-8.029, -7.089, 0.0], [-8.029, -1.422, 0.0], [-4.015, -7.089, 0.0], [-4.015, -1.422, 0.0], [-8.029, 4.245, 0.0], [-8.029, -5.667, 2.007], [-6.022, 1.422, 2.007], [-8.029, 0.0, 2.007], [-10.037, -4.245, 2.007], [-4.015, -5.667, 2.007], [-6.022, -9.911, 2.007], [-4.015, 0.0, 2.007], [-6.022, -4.245, 2.007], [0.0, 0.0, 2.007], [-2.007, -4.245, 2.007], [-6.022, 2.833, 4.015], [-10.037, -2.833, 4.015], [-6.022, -8.5, 4.015], [-6.022, -2.833, 4.015], [-2.007, -2.833, 4.015], [-8.029, -7.089, 4.015], [-8.029, -1.422, 4.015], [-4.015, -7.089, 4.015], [-4.015, -1.422, 4.015], [-8.029, 4.245, 4.015], [-8.029, -5.667, 6.022], [-6.022, 1.422, 6.022], [-8.029, 0.0, 6.022], [-10.037, -4.245, 6.022], [-4.015, -5.667, 6.022], [-6.022, -9.911, 6.022], [-4.015, 0.0, 6.022], [-6.022, -4.245, 6.022], [0.0, 0.0, 6.022], [-2.007, -4.245, 6.022], [-8.032, -7.097, 8.017], [-4.014, -7.092, 8.035], [-4.018, -1.424, 8.03], [-8.033, -1.426, 8.033], [-8.033, 4.241, 8.028], [-6.023, -2.837, 8.034], [-6.03, 2.829, 8.031], [-2.013, -2.841, 8.041], [-6.023, -8.503, 8.034], [-10.036, -2.838, 8.037], [-8.016, -5.674, 10.014], [-8.023, 5.681, 10.02], [-4.029, 0.007, 10.029], [-8.051, -0.012, 10.046], [-4.014, -5.68, 10.051], [-6.017, -4.242, 10.052], [-2.005, 1.413, 10.045], [-6.046, 1.414, 10.041], [-10.018, -4.246, 10.055], [-2.022, -4.237, 10.073], [-8.013, -7.158, 11.972], [-3.985, -7.138, 12.052], [-8.051, 4.267, 12.025], [-4.059, -1.373, 12.065], [-8.037, -1.412, 12.085], [-2.043, -2.757, 12.046], [-6.032, -2.832, 12.065], [-6.058, 2.86, 12.02], [-5.999, -8.524, 12.061], [-10.008, -2.877, 12.1], [-3.956, -5.727, 14.033], [-7.967, -5.83, 13.993], [-8.06, 0.068, 14.062], [-5.997, -4.342, 14.013], [-2.045, -4.176, 14.047], [-4.106, 0.081, 14.043], [-10.006, -4.436, 14.039], [-8.077, 5.538, 14.115], [-2.003, 1.402, 14.102], [-6.096, 1.561, 14.092], [-8.076, -1.417, 16.053], [-6.061, -3.139, 16.153], [-7.904, -7.072, 16.156], [-4.691, -0.983, 16.176], [-3.498, -6.648, 16.27], [-8.244, 4.36, 16.298], [-2.352, -3.406, 16.362], [-9.495, -3.592, 16.278], [-6.04, -9.038, 16.396], [-5.943, 2.648, 16.373], [-9.598, 0.089, 17.682], [-4.474, -4.511, 17.652], [-7.456, -4.874, 17.65], [-6.538, 0.144, 17.72], [-10.131, -5.946, 17.582], [-5.698, -6.851, 17.753], [-8.122, 2.25, 17.81], [-3.978, 1.212, 17.654], [-3.513, -8.751, 17.721], [-2.72, -1.338, 17.793], [-0.942, 0.507, 18.137], [-8.212, -2.187, 18.563], [-2.539, 1.245, 20.088], [-8.534, 3.156, 20.106], [-6.554, -0.544, 20.188], [-4.514, -4.296, 20.129], [-10.672, -2.508, 20.05], [-8.703, -6.347, 19.828], [-5.187, 1.726, 19.922], [-3.205, -2.021, 20.151], [-9.396, -0.159, 20.181], [-7.33, -4.09, 20.14], [-5.359, -7.748, 20.068], [-11.32, -5.834, 20.063], [-4.218, -0.103, 21.658], [-2.25, -3.893, 21.705], [-8.294, -2.075, 21.65], [-6.174, -5.794, 21.673], [-4.283, -9.581, 21.693], [-6.27, 3.516, 21.511], [-1.489, -0.62, 21.728], [-7.624, 1.237, 21.711], [-5.554, -2.457, 21.647], [-3.575, -6.275, 21.632], [-9.627, -4.406, 21.537], [-7.58, -8.067, 21.561], [-4.473, 0.328, 24.117], [-2.591, -3.431, 24.125], [-8.623, -1.534, 24.058], [-6.659, -5.357, 24.049], [-4.604, -9.101, 24.106], [-6.417, 4.054, 23.939], [-7.222, 0.71, 24.091], [-5.3, -2.988, 24.099], [-3.375, -6.76, 24.089], [-9.34, -4.893, 23.951], [-7.338, -8.542, 24.021], [-1.195, -1.136, 24.134], [-6.244, -1.106, 25.647], [-4.397, -4.892, 25.663], [-10.313, -2.975, 25.582], [-8.385, -6.596, 25.964], [-2.222, 0.786, 25.625], [-8.204, 2.606, 25.483], [-3.498, -1.558, 25.712], [-9.644, 0.312, 25.571], [-7.654, -3.472, 25.497], [-5.725, -7.186, 25.607], [-11.491, -5.388, 25.545], [-5.463, 2.279, 25.585]]}, "structure_relaxed_in_r2scan": {"lattice_angstrom": [[-8.029, 5.667, 0.0], [-4.015, -11.333, 0.0], [1.242, 2.129, 45.803]], "species": ["Ga", "Ga", "Ga", "Ga", "Ga", "Ga", "Ga", "Ga", "Ga", "Ga", "Ga", "Ga", "Ga", "Ga", "Ga", "Ga", "Ga", "Ga", "Ga", "Ga", "Ga", "As", "As", "Ga", "Ga", "As", "As", "As", "Ga", "Ga", "Ga", "Al", "Al", "Al", "As", "Al", "Al", "As", "As", "As", "As", "As", "As", "As", "As", "As", "Ga", "Ga", "Ga", "Ga", "Ga", "Al", "Al", "Al", "Al", "Al", "As", "As", "As", "As", "As", "Ga", "As", "Ga", "As", "Ga", "As", "Ga", "As", "Ga", "As", "Al", "Al", "Al", "Al", "Al", "As", "As", "As", "As", "As", "Ga", "As", "Ga", "As", "Ga", "As", "Ga", "As", "Ga", "As", "Al", "Al", "Al", "Al", "Al", "As", "As", "As", "As", "As", "Ga", "As", "Ga", "As", "Ga", "As", "Ga", "As", "Ga", "As", "Al", "Al", "Al", "Al", "Al", "As", "As", "As", "As", "As", "Ga", "As", "Ga", "As", "Ga", "As", "Ga", "As", "Ga", "As", "As", "As", "As", "As", "As", "Al", "Al", "Al", "Al", "Al", "Ga", "Ga", "Ga", "Ga", "Ga", "As", "As", "As", "As", "As", "As", "As", "As", "As", "As", "Al", "Al", "Al", "Al", "Al", "Ga", "Ga", "Ga", "As", "As", "Ga", "As", "Ga", "As", "As", "Ga", "Ga", "Ga", "Ga", "Ga", "Ga", "Ga", "Ga", "Ga", "Ga", "Ga", "Ga", "Ga", "Ga", "Ga", "Ga", "Ga", "Ga", "Ga", "Ga", "Ga", "Ga", "Ga", "Ga", "Ga", "Ga", "Ga", "Ga", "Ga", "Ga", "Ga", "Ga", "Ga", "Ga", "Ga", "Ga", "Ga", "Ga", "Ga", "Ga", "Ga", "Ga", "Ga", "Ga", "Ga", "Ga", "Ga", "Ga", "Ga", "Ga", "Ga", "Ga", "Ga", "Ga", "Ga", "Ga", "Ga", "Ga", "Ga", "Ga", "Ga", "Ga", "Ga", "Ga", "Ga", "Ga", "Ga", "Ga", "Ga", "Ga"], "cartesian_positions_angstrom": [[-9.022, -5.679, -17.822], [-2.507, -0.773, -17.764], [-8.874, 0.734, -17.812], [-3.791, 1.744, -17.616], [-10.235, -1.509, -17.759], [-4.272, -10.774, -17.78], [-6.235, -6.597, -17.747], [-8.18, 3.241, -17.858], [-6.062, 0.043, -17.718], [-8.174, -3.238, -17.741], [-4.452, -4.359, -17.614], [-2.406, -3.268, -16.473], [-5.592, -8.982, -16.348], [-10.518, -3.672, -16.389], [-8.127, -7.236, -16.061], [-6.012, 2.278, -16.286], [-6.191, -3.185, -16.158], [-4.407, -1.341, -16.186], [-7.941, -1.099, -16.249], [-4.122, -6.696, -16.242], [-6.968, 4.671, -16.147], [-2.038, -4.136, -14.13], [-1.938, 1.318, -14.11], [-8.021, -5.797, -14.025], [-4.019, -0.092, -14.074], [-6.042, 1.354, -14.008], [-9.969, -4.229, -14.03], [-6.098, -4.267, -13.973], [-8.104, -0.002, -14.049], [-4.026, -5.618, -14.052], [-7.901, 5.585, -14.006], [-5.995, -8.537, -12.104], [-2.021, -2.81, -12.066], [-6.021, 2.813, -12.028], [-8.018, -7.144, -11.995], [-6.062, -2.798, -12.022], [-10.04, -2.777, -12.047], [-4.028, -1.421, -12.016], [-8.018, 4.215, -11.998], [-4.028, -7.064, -12.059], [-8.056, -1.373, -12.018], [-1.999, 1.419, -10.058], [-2.022, -4.239, -10.057], [-10.032, -4.248, -10.064], [-6.021, 1.409, -10.022], [-6.034, -4.241, -10.033], [-8.026, -5.677, -10.026], [-4.009, 0.003, -10.021], [-8.024, 5.67, -10.023], [-4.026, -5.664, -10.038], [-8.042, 0.021, -10.01], [-6.019, -8.502, -8.04], [-2.01, -2.834, -8.037], [-10.038, -2.839, -8.041], [-6.02, 2.836, -8.027], [-6.025, -2.83, -8.027], [-8.028, -7.089, -8.019], [-4.014, -1.421, -8.021], [-8.029, 4.244, -8.023], [-8.035, -1.422, -8.023], [-4.014, -7.086, -8.032], [-8.029, -5.667, -6.022], [-6.022, 1.422, -6.022], [-8.029, 0.0, -6.022], [-10.037, -4.245, -6.022], [-4.015, -5.667, -6.022], [-6.022, -9.911, -6.022], [-4.015, 0.0, -6.022], [-6.022, -4.245, -6.022], [0.0, 0.0, -6.022], [-2.007, -4.245, -6.022], [-6.022, 2.833, -4.015], [-10.037, -2.833, -4.015], [-6.022, -8.5, -4.015], [-6.022, -2.833, -4.015], [-2.007, -2.833, -4.015], [-8.029, -7.089, -4.015], [-8.029, -1.422, -4.015], [-4.015, -7.089, -4.015], [-4.015, -1.422, -4.015], [-8.029, 4.245, -4.015], [-8.029, -5.667, -2.007], [-6.022, 1.422, -2.007], [-8.029, 0.0, -2.007], [-10.037, -4.245, -2.007], [-4.015, -5.667, -2.007], [-6.022, -9.911, -2.007], [-4.015, 0.0, -2.007], [-6.022, -4.245, -2.007], [0.0, 0.0, -2.007], [-2.007, -4.245, -2.007], [-6.022, 2.833, 0.0], [-10.037, -2.833, 0.0], [-6.022, -8.5, 0.0], [-6.022, -2.833, 0.0], [-2.007, -2.833, 0.0], [-8.029, -7.089, 0.0], [-8.029, -1.422, 0.0], [-4.015, -7.089, 0.0], [-4.015, -1.422, 0.0], [-8.029, 4.245, 0.0], [-8.029, -5.667, 2.007], [-6.022, 1.422, 2.007], [-8.029, 0.0, 2.007], [-10.037, -4.245, 2.007], [-4.015, -5.667, 2.007], [-6.022, -9.911, 2.007], [-4.015, 0.0, 2.007], [-6.022, -4.245, 2.007], [0.0, 0.0, 2.007], [-2.007, -4.245, 2.007], [-6.022, 2.833, 4.015], [-10.037, -2.833, 4.015], [-6.022, -8.5, 4.015], [-6.022, -2.833, 4.015], [-2.007, -2.833, 4.015], [-8.029, -7.089, 4.015], [-8.029, -1.422, 4.015], [-4.015, -7.089, 4.015], [-4.015, -1.422, 4.015], [-8.029, 4.245, 4.015], [-8.029, -5.667, 6.022], [-6.022, 1.422, 6.022], [-8.029, 0.0, 6.022], [-10.037, -4.245, 6.022], [-4.015, -5.667, 6.022], [-6.022, -9.911, 6.022], [-4.015, 0.0, 6.022], [-6.022, -4.245, 6.022], [0.0, 0.0, 6.022], [-2.007, -4.245, 6.022], [-8.028, -7.094, 8.011], [-4.011, -7.089, 8.029], [-4.014, -1.421, 8.03], [-8.03, -1.421, 8.03], [-8.028, 4.24, 8.019], [-6.018, -2.836, 8.031], [-6.024, 2.83, 8.027], [-2.01, -2.838, 8.037], [-6.019, -8.499, 8.028], [-10.032, -2.835, 8.033], [-8.011, -5.667, 10.0], [-8.019, 5.685, 9.999], [-4.025, 0.003, 10.033], [-8.05, -0.01, 10.042], [-4.006, -5.683, 10.044], [-6.009, -4.247, 10.042], [-2.003, 1.404, 10.025], [-6.042, 1.403, 10.027], [-10.016, -4.25, 10.045], [-2.021, -4.239, 10.062], [-8.001, -7.176, 11.929], [-3.974, -7.141, 12.036], [-8.041, 4.265, 11.984], [-4.049, -1.367, 12.071], [-8.031, -1.41, 12.07], [-2.034, -2.761, 12.037], [-6.026, -2.828, 12.053], [-6.053, 2.858, 11.994], [-5.982, -8.531, 12.033], [-9.994, -2.885, 12.093], [-3.962, -5.732, 14.028], [-7.95, -5.885, 13.973], [-8.065, 0.055, 14.06], [-6.01, -4.35, 13.974], [-2.045, -4.181, 14.03], [-4.098, 0.074, 14.082], [-9.968, -4.458, 14.023], [-8.052, 5.523, 14.08], [-1.975, 1.387, 14.058], [-6.098, 1.557, 14.058], [-8.013, -1.379, 16.088], [-6.097, -3.191, 16.137], [-7.854, -7.193, 16.133], [-4.716, -0.984, 16.231], [-3.565, -6.63, 16.27], [-8.294, 4.309, 16.248], [-2.371, -3.349, 16.327], [-9.382, -3.665, 16.27], [-5.905, -9.073, 16.356], [-6.018, 2.692, 16.304], [-9.682, 0.101, 17.667], [-4.488, -4.494, 17.617], [-7.49, -4.984, 17.631], [-6.494, 0.239, 17.757], [-10.083, -5.998, 17.532], [-5.701, -6.869, 17.752], [-8.157, 2.218, 17.815], [-3.998, 1.292, 17.569], [-3.35, -8.704, 17.692], [-2.748, -1.274, 17.818], [-0.797, 0.487, 17.983], [-8.141, -2.038, 18.579], [-2.415, 1.183, 20.021], [-8.551, 3.118, 20.109], [-6.567, -0.532, 20.256], [-4.566, -4.251, 20.099], [-10.673, -2.456, 20.06], [-8.749, -6.229, 19.845], [-5.07, 1.625, 19.958], [-3.176, -2.039, 20.183], [-9.4, -0.12, 20.187], [-7.327, -3.973, 20.102], [-5.349, -7.741, 20.062], [-11.396, -5.847, 20.096], [-4.136, -0.147, 21.711], [-2.236, -3.888, 21.799], [-8.298, -2.078, 21.749], [-6.227, -5.786, 21.633], [-4.309, -9.574, 21.721], [-6.248, 3.445, 21.483], [-1.462, -0.625, 21.81], [-7.666, 1.247, 21.777], [-5.58, -2.417, 21.708], [-3.618, -6.206, 21.614], [-9.668, -4.343, 21.508], [-7.595, -8.036, 21.495], [-4.439, 0.334, 24.149], [-2.669, -3.434, 24.206], [-8.67, -1.471, 24.14], [-6.756, -5.391, 24.021], [-4.623, -9.044, 24.114], [-6.404, 4.028, 23.912], [-7.143, 0.73, 24.137], [-5.345, -3.025, 24.129], [-3.351, -6.712, 24.043], [-9.409, -4.848, 23.909], [-7.322, -8.569, 23.936], [-1.168, -1.194, 24.188], [-6.216, -1.116, 25.683], [-4.482, -4.973, 25.651], [-10.42, -2.907, 25.615], [-8.577, -6.368, 26.197], [-2.157, 0.806, 25.697], [-8.112, 2.608, 25.543], [-3.462, -1.519, 25.798], [-9.629, 0.355, 25.67], [-7.74, -3.477, 25.496], [-5.902, -7.192, 25.694], [-11.477, -5.39, 25.545], [-5.324, 2.351, 25.639]]}}], "notes_on_the_results": {"notes": ["in cell 2 the thin contact has sheared, changed its structure or lost its order, as most atoms in its middle have left its crystal's sites, and the interface energy includes what that gained"]}, "run_times": ["structure search with the learned potential PET-MAD, 6 runs (188 to 245 atoms): 792 to 1,462 s each on 16 vCPUs (AMD EPYC).", "r²SCAN relaxation in our DFT code, 4 runs (188 to 245 atoms): 166 to 343 s each on 60 vCPUs (AMD EPYC, Intel Xeon).", "r²SCAN single point in our DFT code (239 atoms): 947 s on 60 vCPUs (Intel Xeon).", "r²SCAN single point in our DFT code, 3 runs (188 to 245 atoms): 160 to 341 s each on 60 vCPUs (Intel Xeon)."]}